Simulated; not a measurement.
{"formula": "CaBi2Ta2O9", "space_group": "Cmc2_1", "property": "doping limits", "method": {"name": "r²SCAN supercells of the charged native defects, at one k-point, corrected for their size, and set against HSE06's band edges", "program": "VASP 6.6.1, with our DFT code for the band edges and the permittivity, and pydefect 0.10.1 for the correction", "known_error": "Where two crystals' limits differed by 0.75 eV or more, the one with the lower value had reached the higher measured carrier density in 26 of 26 p-type pairs, mostly against three oxides, and 36 of 47 n-type ones, and in wide gaps the limits can be too hopeful by 0.7 eV or more."}, "notes": ["A limit is the Fermi level at which the first of these native defects costs nothing, and says nothing of whether a dopant dissolves or is shallow.", "The remaining notes are on the crystal's structure and ground state.", "With spin–orbit coupling a gap in r²SCAN is usually too narrow, so it needn't be nearer the real one than the gap without."], "caution": "The crystal's structure or ground state is in some doubt; see the notes after the results.", "structure": {"cell": {"a": 25.101, "b": 5.435, "c": 5.491}, "sites": [["Ca", "4a", 0, 0.2447, 0], ["Bi", "8b", 0.1989, 0.2213, 0.0418], ["Ta", "8b", 0.0815, 0.2525, 0.4659], ["O", "4a", 0, 0.3274, 0.4297], ["O", "8b", 0.0615, 0.0371, 0.7342], ["O", "8b", 0.0858, 0.4483, 0.1515], ["O", "8b", 0.1543, 0.1722, 0.4522], ["O", "8b", 0.251, 0.484, 0.2635]], "relaxed_in": "r²SCAN", "starting_structure": "a measured one from the Crystallography Open Database"}, "values": {"host_band_gap_eV": 4.25, "p_type_limit_above_valence_band_eV": 1.38, "n_type_limit_below_conduction_band_eV": 1.07, "growth_for_these_limits": "the best for each doping"}, "ground_state": {"method": "r²SCAN", "program": "our DFT code", "energy_above_hull_meV_per_atom": 0, "magnetic_order": "none"}, "notes_on_the_results": {"notes": ["The limits are from vacancies of Ca, Bi, Ta and O; interstitial Ca, Bi, Ta and O; the antisites O on Ca, O on Ta, O on Bi, Ca on O, Ta on O, Ta on Ca, Ta on Bi, Bi on O, Bi on Ca, Ca on Ta, Ca on Bi and Bi on Ta. Of the sites of O, only three were calculated. Net charges are in brackets, with any spin. With its electrons paired, each is taken at its usual charges, or, if it has none, at growing charges of both signs, up to one that is too great for it, and beyond 4 only as far as its ions' full charges lead. Unpaired electrons are tried where one of those states has a level for them. A listed state needn't be the defect's stable one anywhere in the gap, and at a high charge may include carriers that the host traps beside it. The supercell has 112 atoms, and its images lie 11.0 Å apart. There, at one mean-value k-point, away from Γ, VASP relaxed 155 defect structures with PBEsol, and then, with r²SCAN, each defect's best at each charge that it held. A relaxation stops, often at its first step in the second functional, once it is predicted to gain under 4 meV more in the first or 8 meV in the second, and that gain is counted. One that runs out of steps may have up to 50 meV left. The size correction (after Kumagai and Oba) uses a static permittivity of 55 to 68 by axis.", "Aligned by the mean electrostatic potential, HSE06's valence-band top lies 0.54 eV below r²SCAN's, and its conduction-band bottom 0.28 eV above r²SCAN's, whose gap is 3.43 eV with the supercell's settings. These values leave out spin–orbit coupling, which narrows the ground state's gap by 0.15 eV. HSE06 can make a gap this wide too narrow, and both limits too hopeful. In our tests the limits were up to 0.7 eV too hopeful in main-group oxides and nitrides, and the gaps fell shortest in salts, while those of titanates and a tantalate were about right. The chemical potentials are bounded by the crystal's competing phases, calculated in our DFT code with r²SCAN at 0 K, and by O₂ at 1000 K and 1 bar, with free energies from CODATA and the NIST-JANAF tables. Any lower form of its own formula is ignored.", "p-type limit: 1.38 eV, counted from the valence-band top into the gap. With the Fermi level there, Bi on Ca (+) costs nothing. This is in the growth that favours p-type doping most, with chemical potentials, counted from the elements at 0 K, of −5.67 eV for Ca, −1.68 eV for Bi, −8.79 eV for Ta and −1.10 eV for O, in equilibrium with O₂ gas at 1000 K and 1 bar, solid Ca₂Ta₂O₇ (structure by analogy) and solid Ca₄Ta₂O₉ from the Materials Project. The limit depends on how stable solid Ca₂Ta₂O₇ really is, for which only a predicted structure was used.", "In that growth, with the Fermi level at the valence-band top, the formation energies, in the order in which the donors would pin it, are −1.38 eV for Bi on Ca (+), −8.21 eV for Ta on O (7+), −2.23 eV for the O vacancy (2+), −5.58 eV for interstitial Ta (5+), −8.75 eV for Ta on O (8+, spin 1/2), −2.92 eV for Ta on Ca (3+), −4.77 eV for Bi on O (5+), −5.44 eV for Ta on O (6+, spin 1/2), −5.38 eV for Bi on O (6+, spin 1/2), −1.71 eV for Ta on Bi (2+), −4.26 eV for interstitial Bi (5+), −2.79 eV for interstitial Bi (4+, spin 1/2), −2.61 eV for interstitial Ta (4+, spin 1/2), −2.23 eV for Ca on O (4+), −1.53 eV for Bi on O (4+, spin 1/2), −1.13 eV for interstitial Bi (3+), −1.60 eV for Ta on O (5+), −0.28 eV for interstitial Ca (2+), −0.32 eV for interstitial Ca (3+, spin 1/2), 1.01 eV for Ca on O (3+, spin 1/2), 1.27 eV for Bi on O (3+), 1.79 eV for Ta on O (4+, spin 1/2), 1.80 eV for interstitial Bi (2+, spin 1/2), 3.75 eV for O on Bi (3+), 5.16 eV for Ta on O (3+), 3.93 eV for Bi on O (2+, spin 1/2), 4.24 eV for O on Bi (2+, spin 1/2), 4.26 eV for Ca on O (2+), 7.12 eV for O on Ta (3+), 8.74 eV for Ta on O (2+, spin 1/2), 5.24 eV for O on Bi (+), 6.73 eV for Bi on O (+), 8.16 eV for O on Ta (+), 8.39 eV for Ca on O (+, spin 1/2) and 12.15 eV for Ta on O (+). Bi on Ca (+) has 8 O at 2.31 to 2.54 Å, where Ca had 8 O at 2.36 to 2.56 Å.", "n-type limit: 1.07 eV, counted from the conduction-band bottom into the gap. With the Fermi level there, Ca on Bi (−) and the Ca vacancy (2−) cost nothing. This is in the growth that favours n-type doping most, with chemical potentials, counted from the elements at 0 K, of −4.77 eV for Ca, 0.00 eV for Bi, −5.38 eV for Ta and −2.33 eV for O, in equilibrium with elemental Bi and solid Ca₂Ta₂O₇ (structure by analogy).", "In that growth, with the Fermi level at the conduction-band bottom, the formation energies, in the order in which the acceptors would pin it, are −1.07 eV for Ca on Bi (−), −2.14 eV for the Ca vacancy (2−), −2.67 eV for Ca on Ta (3−), −2.27 eV for the Bi vacancy (3−), −3.20 eV for the Ta vacancy (5−), −3.13 eV for O on Bi (5−), −1.10 eV for Bi on Ta (2−), −0.77 eV for interstitial O (2−), −0.51 eV for the Ta vacancy (4−, spin 1/2), −0.49 eV for O on Bi (4−, spin 1/2), 0.00 eV for O on Ta (5−), 0.57 eV for Ca on Ta (2−, spin 1/2), 1.71 eV for O on Ta (4−, spin 1/2), 1.99 eV for O on Bi (3−), 1.55 eV for O on Ca (2−), 1.61 eV for the Bi vacancy (2−, spin 1/2), 1.06 eV for Bi on Ta (−, spin 1/2), 1.36 eV for interstitial O (−, spin 1/2), 4.35 eV for O on Ta (3−), 4.11 eV for O on Bi (2−, spin 1/2), 6.37 eV for O on Ta (2−, spin 1/2), 10.31 eV for Ta on O (3−), 10.76 eV for Ta on O (2−, spin 1/2), 5.49 eV for Bi on O (−), 6.00 eV for O on Bi (−), 9.82 eV for O on Ta (−) and 10.77 eV for Ta on O (−). Ca on Bi (−) has 6 O at 2.33 to 2.52 Å, where Bi had 6 O at 2.17 to 2.57 Å.", "O on Ca (2+), O on Ca (+), O on Ta (2+), Bi on Ca (3+) and Bi on Ca (2+) are left out, since each doesn't hold that charge here, and takes electrons from the valence band or from distant atoms. O on Ca (4−), O on Ca (3−), O on Ta (7−), O on Ta (6−), Ca on O (2−), Ca on O (−), Bi on O (3−) and Bi on O (2−) are left out, since each doesn't hold that charge here, and gives electrons to the conduction band or to distant atoms. Whether a defect holds a charge was tested only in PBEsol or r²SCAN, so a state that is left out might be held with the Fermi level between r²SCAN's band edge and HSE06's. One of the runs for O on Ca (4−) gave no usable energy, so a cheaper form may have been missed. A hole or an electron in a wide orbital that is made of a band's own states is taken to move with that band's edge from r²SCAN to HSE06. The formation energies above include that change, which is 0.54 eV for interstitial Ca (3+, spin 1/2), 0.28 eV for Ca on O (+, spin 1/2) and 0.54 eV for the Bi vacancy (2−, spin 1/2).", "The remaining notes are on the crystal's structure and ground state.", "Learned potentials relaxed some other structures of this formula and put them higher, and DFT didn't calculate them, so one may still be lower.", "Without spin–orbit coupling, a wide gap in r²SCAN of an oxide of Bi is typically within about 10% of the measured edge of absorption."]}, "run_times": {"this_property": ["Our DFT code, r²SCAN single point (28 atoms, 36 k-points): 22 s on 4 vCPUs (AMD EPYC).", "Our DFT code, HSE06 single point with band energies (28 atoms, 20 k-points, bands at 2 k-points): 2.3 min on 16 vCPUs (AMD EPYC).", "Our DFT code, r²SCAN single point with band energies (28 atoms, 72 k-points, bands at 4 k-points): 21 s on 16 vCPUs (AMD EPYC).", "Our DFT code, r²SCAN DFPT Γ-point phonons, permittivity and Born charges with their ground state (28 atoms, 36 k-points, further k-points of its own for the field's response): 5.5 min on 4 vCPUs (Intel Xeon 6975P-C).", "Our DFT code, r²SCAN DFPT Γ-point phonons with their ground state (28 atoms, 100 k-points): 2.7 min on 16 vCPUs (AMD EPYC).", "pydefect, finite-size charge corrections, 218 runs: 2 to 4 s each on 4 vCPUs, summing to 8.8 min.", "Its runs, timed or not, include those on the perfect crystal, and any on an element, but not those behind its hull of competing phases."]}}